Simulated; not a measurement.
{"formula": "YSc2Zr3N6", "space_group": "C2/m", "property": "Bader charges", "method": {"name": "r²SCAN, with Bader's analysis of the density", "program": "our DFT code", "known_error": "In our tests on over 100 crystals, our DFT code's and VASP's mean charges of an element differed by 0.01 e in the median, and by about 0.3 e at most, in perchlorates, where our DFT code's match a calculation with all the electrons."}, "notes": ["A Bader charge is not an oxidation state: in a salt it's usually smaller, and in an alloy it also counts how the atoms share the space.", "Our own script averages the atoms' charges, and gives any maximum of the density on a bond between two like atoms of a non-metal or metalloid to those atoms.", "Electrons between the atoms, as in an electride, count as an atom's unless the density has a maximum there."], "values": {"mean_charges_e": {"Y": 1.83, "Sc": 1.79, "Zr": 2.09, "N": -1.95}, "mean_basin_volumes_Å3": {"Y": 12.2, "Sc": 9.2, "Zr": 11.3, "N": 13.7}}, "structure": {"cell": {"a": 5.637, "b": 9.762, "c": 5.65, "beta": 109.46}, "sites": [["Y", "2a", 0, 0, 0], ["Sc", "4g", 0, 0.3333, 0], ["Zr", "2d", 0, 0.5, 0.5], ["Zr", "4h", 0, 0.1679, 0.5], ["N", "4i", 0.2574, 0, 0.7443], ["N", "8j", 0.2431, 0.3286, 0.7433]], "relaxed_in": "r²SCAN", "starting_structure": "a calculated one from the Alexandria database"}, "ground_state": {"method": "r²SCAN", "program": "our DFT code", "energy_above_hull_meV_per_atom": 26, "magnetic_order": "none"}, "run_times": {"this_property": ["Our DFT code, r²SCAN single point with Bader charges (12 atoms, 600 k-points): 12 s on 16 vCPUs (AMD EPYC)."]}}